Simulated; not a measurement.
{"material": "amorphous Al₇₆Ti₂₄ oxide", "family": "amorphous high-κ oxides", "design": {"base": "Al", "second": "Ti", "second_percent": 24, "third": null, "third_percent": 0, "fourth": null, "fourth_percent": 0, "nitrogen": 0}, "nominal_atomic_percent": {"Al": 29.01, "O": 61.83, "Ti": 9.16}, "method": "One cell of this glass, which learned potentials quenched from the melt and DFT then relaxed. One cell's values scatter about the glass's. Springs kept the hot anions from pairing. So fast a quench leaves more disorder than a real glass has, and the composition may really crystallise or unmix. VASP then calculated the cells in r²SCAN+rVV10 at one k-point, without spin. A cell counts as relaxed if no force is over 0.15 eV/Å. A learned potential proposes how the ions follow a strain or a field, and directions in which it slides are pinned. That can leave one cell's modulus a fifth too high. The moduli are Voigt's averages, an upper bound. Neighbours are counted within 1.32 times the cation's usual distance to its three nearest anions, and their means are over the cations. The mean bond length averages each kind of bond's median. The formation energy is from the elements' crystals and molecules, whose runs had their own cutoff and k-meshes, with no correction. The electrons' responses are plain r²SCAN's. The spectrum is of independent electrons on a finer mesh, with the empty bands raised by HSE06's shift. Tauc's line is fitted where α is 30,000 to 200,000 per cm, and no gap is given where it ends well below the cells' lowest transitions. The index is at 633 nm, from ε∞ in a finite field, with that spectrum's dispersion.", "check_against_measurements": {"summary": "Against measurements on dense films and bulk glasses of oxides and oxynitrides, this method's mean error, and its root-mean-square error in a change, were: density 1% low and 5% (45 cases); Young's modulus 18% low and 21% (29 cases); index 1% high and 3% (34 cases); dielectric constant κ 3% low and 37% (76 cases); Tauc gap 13% low and 23% (31 cases, and 1 with no value). Over amorphous materials of all sorts, they were 1% high and 2% for 50 bond lengths, and 1% high and 13% for 53 coordination numbers. No formation energy or thermal conductivity was compared.", "properties": {"density": {"bar": "met", "least_change_taken_as_resolved": "12%"}, "Young's modulus": {"bar": "missed, with an error in a change of 21% (23% among films), against a bar of 11% and 64% for predicting no change", "least_change_taken_as_resolved": "26%"}, "refractive index": {"bar": "missed, with an error in a change of 4.1% among films, against a bar of 3.5% and 19% for predicting no change", "least_change_taken_as_resolved": "7%"}, "dielectric constant κ": {"bar": "missed, with an error in a change of 37% (45% among films), against a bar of 15% and 90% for predicting no change", "least_change_taken_as_resolved": "57%"}, "Tauc gap": {"bar": "missed, with an error in a change of 23%, against a bar of 9% and 39% for predicting no change", "least_change_taken_as_resolved": "26%"}, "mean bond length": {"bar": "missed, with an error in a change of 2.7% among films, against a bar of 2% and 22% for predicting no change", "least_change_taken_as_resolved": "4%"}, "mean coordination number": {"bar": "missed, with an error in a change of 13% (15% among films), against a bar of 10% and 69% for predicting no change", "least_change_taken_as_resolved": "17%"}}}, "atoms_in_the_cell": {"Al": 30, "O": 63, "Ti": 9}, "density_g_per_cm3": 3.336, "youngs_modulus_gpa": 138.877, "mean_coordination": 4.846, "mean_bond_length_angstrom": 1.849, "formation_energy_ev_per_atom": -3.198, "bulk_modulus_gpa": 105.908, "shear_modulus_gpa": 54.188, "failures": [], "structure_from_the_learned_potential": {"cubic_cell_side_angstrom": 10.376, "positions_angstrom": {"Al": [[4.891, 9.865, 7.247], [2.47, 2.809, 3.69], [10.317, 6.495, 0.745], [6.134, 1.57, 10.176], [2.882, 0.787, 6.118], [8.643, 10.134, 10.171], [1.126, 0.602, 3.155], [4.05, 0.716, 1.66], [6.812, 8.433, 8.908], [10.352, 2.05, 0.497], [0.303, 9.009, 5.451], [2.248, 4.104, 0.891], [7.712, 4.31, 5.081], [9.483, 2.963, 3.534], [6.422, 9.558, 1.624], [9.374, 8.815, 2.629], [8.247, 2.382, 8.277], [4.327, 4.331, 9.163], [7.489, 6.801, 1.917], [10.312, 4.089, 6.725], [3.072, 3.675, 6.732], [2.559, 9.005, 3.971], [7.917, 7.596, 4.957], [4.483, 4.819, 2.268], [2.738, 7.721, 6.383], [3.895, 9.203, 9.993], [4.775, 7.437, 2.992], [5.139, 5.716, 5.499], [0.34, 0.869, 7.906], [3.14, 1.48, 9.296]], "O": [[1.369, 7.519, 7.532], [9.643, 3.205, 1.659], [1.867, 0.068, 4.822], [9.956, 2.531, 7.652], [2.378, 8.2, 10.056], [9.471, 3.963, 5.123], [4.998, 7.939, 9.328], [3.664, 2.967, 8.318], [9.429, 5.451, 7.52], [6.381, 9.139, 7.394], [1.589, 4.503, 6.783], [1.619, 7.904, 4.982], [8.858, 5.806, 1.296], [4.641, 9.434, 1.198], [5.879, 5.162, 9.13], [6.971, 7.469, 0.245], [0.244, 0.637, 1.535], [1.885, 9.416, 2.441], [6.496, 2.937, 4.988], [3.286, 5.711, 8.82], [10.026, 9.765, 3.95], [7.672, 1.362, 6.752], [3.998, 4.351, 0.508], [7.875, 3.938, 3.208], [2.054, 1.132, 7.715], [1.376, 5.562, 0.463], [8.914, 1.507, 9.788], [7.493, 9.338, 4.931], [8.601, 8.89, 8.905], [6.373, 8.019, 2.624], [0.036, 8.121, 1.371], [2.869, 2.516, 5.397], [4.171, 8.633, 3.998], [4.193, 6.649, 1.504], [6.757, 10.262, 10.187], [7.5, 3.904, 6.983], [8.396, 1.536, 3.924], [0.733, 2.298, 3.692], [1.575, 2.695, 0.013], [2.673, 0.235, 0.239], [4.111, 6.751, 6.338], [6.961, 2.541, 1.118], [2.876, 1.363, 2.777], [6.431, 2.335, 8.628], [4.272, 0.079, 8.79], [0.288, 10.25, 9.465], [2.642, 4.212, 2.636], [4.763, 1.081, 6.363], [8.269, 9.626, 1.539], [7.0, 6.006, 5.281], [3.34, 9.386, 6.564], [4.478, 1.794, 0.279], [10.056, 10.326, 6.519], [5.026, 3.235, 2.912], [5.809, 0.67, 2.55], [8.337, 4.02, 9.628], [4.801, 4.179, 6.421], [9.39, 7.811, 6.005], [10.283, 6.901, 9.424], [8.624, 7.358, 3.328], [4.763, 5.811, 3.778], [7.562, 6.928, 8.061], [6.394, 5.349, 1.542]], "Ti": [[9.409, 7.406, 7.884], [5.359, 6.5, 0.062], [5.918, 2.474, 6.667], [7.994, 4.087, 1.182], [1.209, 9.557, 0.599], [6.483, 2.316, 3.079], [7.669, 5.112, 8.321], [8.439, 0.377, 5.363], [1.854, 6.693, 9.127]]}}, "structure_relaxed_by_dft": {"cubic_cell_side_angstrom": 10.382, "positions_angstrom": {"Al": [[4.889, 9.872, 7.245], [2.465, 2.81, 3.694], [10.331, 6.502, 0.751], [6.136, 1.574, 10.185], [2.873, 0.786, 6.123], [8.644, 10.139, 10.182], [1.127, 0.605, 3.158], [4.044, 0.72, 1.653], [6.817, 8.438, 8.909], [10.356, 2.057, 0.504], [0.303, 9.012, 5.464], [2.243, 4.107, 0.895], [7.715, 4.311, 5.085], [9.49, 2.97, 3.533], [6.422, 9.569, 1.627], [9.38, 8.821, 2.636], [8.257, 2.399, 8.296], [4.324, 4.335, 9.175], [7.503, 6.812, 1.913], [10.322, 4.09, 6.727], [3.08, 3.666, 6.733], [2.568, 9.017, 3.978], [7.922, 7.598, 4.965], [4.469, 4.825, 2.276], [2.735, 7.723, 6.398], [3.897, 9.201, 9.996], [4.78, 7.446, 2.997], [5.137, 5.72, 5.511], [0.333, 0.871, 7.918], [3.145, 1.477, 9.293]], "O": [[1.367, 7.538, 7.55], [9.645, 3.21, 1.661], [1.866, 0.072, 4.821], [9.959, 2.537, 7.653], [2.383, 8.206, 10.062], [9.472, 3.955, 5.13], [5.013, 7.938, 9.348], [3.658, 2.973, 8.33], [9.424, 5.452, 7.514], [6.378, 9.138, 7.389], [1.595, 4.5, 6.788], [1.627, 7.916, 4.993], [8.861, 5.811, 1.277], [4.645, 9.444, 1.194], [5.878, 5.165, 9.138], [6.985, 7.47, 0.236], [0.245, 0.638, 1.537], [1.886, 9.423, 2.446], [6.509, 2.931, 4.981], [3.276, 5.71, 8.828], [10.031, 9.77, 3.959], [7.684, 1.365, 6.748], [3.995, 4.358, 0.515], [7.878, 3.944, 3.207], [2.05, 1.135, 7.727], [1.384, 5.571, 0.468], [8.934, 1.505, 9.793], [7.506, 9.345, 4.922], [8.608, 8.9, 8.913], [6.374, 8.023, 2.61], [0.038, 8.125, 1.379], [2.868, 2.508, 5.399], [4.184, 8.649, 4.0], [4.203, 6.648, 1.507], [6.761, 10.273, 10.202], [7.503, 3.9, 6.984], [8.405, 1.535, 3.909], [0.73, 2.298, 3.693], [1.57, 2.701, 0.017], [2.675, 0.237, 0.238], [4.111, 6.755, 6.353], [6.966, 2.542, 1.111], [2.873, 1.373, 2.769], [6.441, 2.323, 8.63], [4.272, 0.07, 8.792], [0.297, 10.242, 9.476], [2.64, 4.216, 2.641], [4.768, 1.087, 6.372], [8.274, 9.63, 1.545], [7.001, 6.011, 5.293], [3.335, 9.393, 6.568], [4.478, 1.796, 0.272], [10.066, 10.336, 6.526], [5.026, 3.242, 2.905], [5.81, 0.68, 2.542], [8.331, 4.008, 9.624], [4.802, 4.173, 6.414], [9.396, 7.811, 6.008], [10.288, 6.904, 9.434], [8.626, 7.359, 3.328], [4.766, 5.821, 3.785], [7.578, 6.934, 8.074], [6.408, 5.349, 1.547]], "Ti": [[9.418, 7.411, 7.895], [5.372, 6.497, 0.068], [5.954, 2.456, 6.669], [7.989, 4.096, 1.186], [1.214, 9.563, 0.603], [6.48, 2.322, 3.078], [7.677, 5.119, 8.319], [8.456, 0.379, 5.348], [1.85, 6.696, 9.139]]}}, "run_times": ["melt and quench on the learned potential PET-MAD-S 1.6 (with VASP's single points, to correct its pressure), 6 runs (97 to 102 atoms): 4,474 to 6,767 s each on 4 vCPUs (AMD EPYC).", "r²SCAN+rVV10 relaxation in VASP, 6 runs (97 to 102 atoms): 310 to 1,076 s each on 16 vCPUs (AMD EPYC).", "r²SCAN response to a field in VASP, 4 runs (97 to 102 atoms): 713 to 1,248 s each on 16 vCPUs (AMD EPYC).", "r²SCAN+rVV10 force constants in VASP, 4 runs (97 to 102 atoms): 474 to 1,117 s each on 16 vCPUs (AMD EPYC, Intel Xeon).", "r²SCAN+rVV10 elastic constants in VASP, 6 runs (97 to 102 atoms): 678 to 1,417 s each on 16 vCPUs (AMD EPYC).", "HSE06 levels in VASP, 4 runs (97 to 102 atoms): 96 to 188 s each on 16 vCPUs (AMD EPYC, Intel Xeon).", "r²SCAN optical spectrum in VASP, 4 runs (97 to 102 atoms): 325 to 619 s each on 16 vCPUs (AMD EPYC)."]}